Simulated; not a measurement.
{"formula": "Ce2VWN6", "space_group": "P2_1/c", "property": "a calculation that gave no result", "of": {"calculation": "HSE06 with spin–orbit coupling"}, "method": {"name": "HSE06 with spin–orbit coupling, for the crystal as relaxed in r²SCAN", "program": "dft"}, "notes": ["The remaining notes are on the crystal's structure and ground state.", "r²SCAN leaves the 4f electron of trivalent Ce at the Fermi level, which can make an insulator a metal. A partly filled 4f shell has several states in r²SCAN, and a calculation can end in one that is up to 0.1 eV per atom above the lowest."], "structure": {"cell": {"a": 5.451, "b": 5.52, "c": 9.468, "beta": 125.14}, "sites": [["Ce", "4e", 0.2526, 0.0445, 0.7494], ["V", "2a", 0, 0, 0], ["W", "2d", 0.5, 0, 0.5], ["N", "4e", 0.1727, 0.0166, 0.2473], ["N", "4e", 0.2375, 0.7029, 0.0385], ["N", "4e", 0.3354, 0.199, 0.0391]], "relaxed_in": "r²SCAN", "starting_structure": "a calculated one from the Alexandria database"}, "ground_state": {"method": "r²SCAN", "program": "dft", "energy_above_hull_meV_per_atom": 26, "magnetic_order": "none"}, "notes_on_the_results": {"notes": ["The run with spin–orbit coupling didn't finish."]}, "run_times": {"this_calculation": ["r²SCAN+SOC single point with band energies (20 atoms, 120 k-points, with a search for the band edges over many further k-points): 48 s on 16 vCPUs (Intel Xeon).", "HSE06+SOC single point, unfinished (20 atoms, 64 k-points): 5.0 h on 16 vCPUs (Intel Xeon).", "Together these used 80 vCPU-hours."]}}